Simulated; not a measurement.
{"formula": "Sr2YInS5", "space_group": "Cmc2_1", "property": "Raman spectrum", "method": {"name": "harmonic modes at Γ, from force constants, Born charges and Raman tensors by perturbation theory in r²SCAN, with Placzek's formula for a powder's areas at 532 nm and 300 K, off resonance", "program": "The DFT code, with our own scripts for the modes, their symmetries and their areas", "known_error": "In our tests on 40 insulators, half of 110 measured Raman lines were met within 1.4%, and nine in ten within 7%; the line of largest area was the one that is measured strongest in 8 of 10 crystals (whose spectra we took from memory), and no efficiency was set against a measured one."}, "notes": ["Strongest means of largest area. Widths aren't calculated, and a narrow line may stand taller.", "Only a few kinds of bond are examined in naming a mode's motion, so it may also stretch others.", "Polar modes are given at their transverse frequencies, with only the Raman area that is scattered within about 15 cm⁻¹ of those. Their longitudinal and oblique waves scatter at other frequencies, and are left out of the lines, the total and the shares.", "Stability away from Γ wasn't calculated.", "The remaining notes are on the crystal's structure and ground state.", "The gap in r²SCAN is typically 20 to 30% too narrow, by our tests."], "caution": "Some of these results are doubtful; see the notes after them.", "structure": {"cell": {"a": 4.039, "b": 17.176, "c": 12.698}, "sites": [["Sr", "4a", 0, 0.1121, 0], ["Sr", "4a", 0, 0.1388, 0.3823], ["Y", "4a", 0, 0.2134, 0.6734], ["In", "4a", 0, 0.4722, 0.2364], ["S", "4a", 0, 0.052, 0.6291], ["S", "4a", 0, 0.2846, 0.0284], ["S", "4a", 0, 0.3162, 0.3161], ["S", "4a", 0, 0.3691, 0.6879], ["S", "4a", 0, 0.4918, 0.9191]], "relaxed_in": "r²SCAN", "starting_structure": "a calculated one from the Alexandria database"}, "values": {"lines_allowed_by_symmetry": 51, "strongest_line_cm-1": 349, "strongest_line_percent_of_area": 20, "strongest_line_efficiency_1e-9_per_cm_per_sr": 400, "total_efficiency_1e-9_per_cm_per_sr": 2000, "lines": [{"frequency_cm-1": 15, "symmetry": "A1", "area_percent_of_strongest": null, "kinetic_energy_and_motion": "In 74%, Sr 17%"}, {"frequency_cm-1": 51, "symmetry": "B2", "area_percent_of_strongest": 2, "kinetic_energy_and_motion": "In 74%; stretches In–S"}, {"frequency_cm-1": 52, "symmetry": "A2", "area_percent_of_strongest": 2, "kinetic_energy_and_motion": "Sr 34%, S 25%, In 22%"}, {"frequency_cm-1": 59, "symmetry": "A1", "area_percent_of_strongest": 6, "kinetic_energy_and_motion": "Sr 30%, S 26%, Y 23%"}, {"frequency_cm-1": 68, "symmetry": "A2", "area_percent_of_strongest": 1, "kinetic_energy_and_motion": "Sr 45%, In 36%, S 16%"}, {"frequency_cm-1": 75, "symmetry": "B1", "area_percent_of_strongest": 39, "kinetic_energy_and_motion": "Sr 48%, In 36%"}, {"frequency_cm-1": 75, "symmetry": "B2", "area_percent_of_strongest": 10, "kinetic_energy_and_motion": "Sr 64%, Y 20%"}, {"frequency_cm-1": 76, "symmetry": "A1", "area_percent_of_strongest": 6, "kinetic_energy_and_motion": "Sr 75%, S 19%"}, {"frequency_cm-1": 82, "symmetry": "B1", "area_percent_of_strongest": 2, "kinetic_energy_and_motion": "Y 35%, In 24%, Sr 23%"}, {"frequency_cm-1": 85, "symmetry": "A2", "area_percent_of_strongest": "<1", "kinetic_energy_and_motion": "Sr 69%, Y 17%"}, {"frequency_cm-1": 87, "symmetry": "B2", "area_percent_of_strongest": 2, "kinetic_energy_and_motion": "In 34%, S 29%, Y 21%"}, {"frequency_cm-1": 91, "symmetry": "A2", "area_percent_of_strongest": "<1", "kinetic_energy_and_motion": "Y 37%, Sr 26%, In 23%"}, {"frequency_cm-1": 94, "symmetry": "A1", "area_percent_of_strongest": 7, "kinetic_energy_and_motion": "Sr 43%, In 22%, S 22%"}, {"frequency_cm-1": 95, "symmetry": "B1", "area_percent_of_strongest": 5, "kinetic_energy_and_motion": "Sr 76%, Y 16%"}, {"frequency_cm-1": 96, "symmetry": "B2", "area_percent_of_strongest": 2, "kinetic_energy_and_motion": "Sr 51%, In 24%, S 17%"}, {"frequency_cm-1": 110, "symmetry": "B2", "area_percent_of_strongest": "<1", "kinetic_energy_and_motion": "Sr 94%"}, {"frequency_cm-1": 116, "symmetry": "A1", "area_percent_of_strongest": 2, "kinetic_energy_and_motion": "Sr 38%, S 30%, Y 16%"}, {"frequency_cm-1": 121, "symmetry": "B2", "area_percent_of_strongest": 3, "kinetic_energy_and_motion": "Sr 41%, Y 29%, S 28%"}, {"frequency_cm-1": 127, "symmetry": "A1", "area_percent_of_strongest": 3, "kinetic_energy_and_motion": "Sr 48%, S 42%"}, {"frequency_cm-1": 138, "symmetry": "A1", "area_percent_of_strongest": 5, "kinetic_energy_and_motion": "Sr 75%, S 15%"}, {"frequency_cm-1": 139, "symmetry": "B1", "area_percent_of_strongest": 6, "kinetic_energy_and_motion": "S 95%"}, {"frequency_cm-1": 143, "symmetry": "A2", "area_percent_of_strongest": "<1", "kinetic_energy_and_motion": "S 88%"}, {"frequency_cm-1": 158, "symmetry": "B2", "area_percent_of_strongest": "<1", "kinetic_energy_and_motion": "Sr 59%, S 25%"}, {"frequency_cm-1": 160, "symmetry": "A1", "area_percent_of_strongest": 4, "kinetic_energy_and_motion": "S 88%"}, {"frequency_cm-1": 167, "symmetry": "A2", "area_percent_of_strongest": 8, "kinetic_energy_and_motion": "S 86%"}, {"frequency_cm-1": 168, "symmetry": "B1", "area_percent_of_strongest": 25, "kinetic_energy_and_motion": "S 81%, Sr 18%"}, {"frequency_cm-1": 175, "symmetry": "B2", "area_percent_of_strongest": "<1", "kinetic_energy_and_motion": "S 76%, Y 19%"}, {"frequency_cm-1": 176, "symmetry": "B2", "area_percent_of_strongest": 6, "kinetic_energy_and_motion": "S 76%, Y 16%"}, {"frequency_cm-1": 185, "symmetry": "A1", "area_percent_of_strongest": 2, "kinetic_energy_and_motion": "S 57%, Sr 24%, Y 18%"}, {"frequency_cm-1": 192, "symmetry": "B1", "area_percent_of_strongest": 2, "kinetic_energy_and_motion": "S 77%, Y 21%"}, {"frequency_cm-1": 194, "symmetry": "A2", "area_percent_of_strongest": 13, "kinetic_energy_and_motion": "S 85%"}, {"frequency_cm-1": 202, "symmetry": "A1", "area_percent_of_strongest": 13, "kinetic_energy_and_motion": "S 63%, Y 34%"}, {"frequency_cm-1": 203, "symmetry": "B2", "area_percent_of_strongest": 6, "kinetic_energy_and_motion": "S 78%"}, {"frequency_cm-1": 219, "symmetry": "B2", "area_percent_of_strongest": 1, "kinetic_energy_and_motion": "S 94%"}, {"frequency_cm-1": 221, "symmetry": "A2", "area_percent_of_strongest": "<1", "kinetic_energy_and_motion": "S 89%"}, {"frequency_cm-1": 222, "symmetry": "A1", "area_percent_of_strongest": 5, "kinetic_energy_and_motion": "S 60%, Y 37%"}, {"frequency_cm-1": 223, "symmetry": "B1", "area_percent_of_strongest": 3, "kinetic_energy_and_motion": "S 95%"}, {"frequency_cm-1": 224, "symmetry": "B2", "area_percent_of_strongest": 2, "kinetic_energy_and_motion": "S 94%"}, {"frequency_cm-1": 226, "symmetry": "A1", "area_percent_of_strongest": 6, "kinetic_energy_and_motion": "S 97%"}, {"frequency_cm-1": 252, "symmetry": "A1", "area_percent_of_strongest": 13, "kinetic_energy_and_motion": "S 93%"}, {"frequency_cm-1": 262, "symmetry": "B2", "area_percent_of_strongest": 19, "kinetic_energy_and_motion": "S 93%"}, {"frequency_cm-1": 268, "symmetry": "A1", "area_percent_of_strongest": 15, "kinetic_energy_and_motion": "S 95%"}, {"frequency_cm-1": 279, "symmetry": "A1", "area_percent_of_strongest": 76, "kinetic_energy_and_motion": "S 86%; stretches In–S"}, {"frequency_cm-1": 279, "symmetry": "B2", "area_percent_of_strongest": 29, "kinetic_energy_and_motion": "S 84%"}, {"frequency_cm-1": 296, "symmetry": "B2", "area_percent_of_strongest": 4, "kinetic_energy_and_motion": "S 76%, Y 21%"}, {"frequency_cm-1": 299, "symmetry": "B2", "area_percent_of_strongest": 17, "kinetic_energy_and_motion": "S 96%; stretches In–S"}, {"frequency_cm-1": 300, "symmetry": "A1", "area_percent_of_strongest": 16, "kinetic_energy_and_motion": "S 93%"}, {"frequency_cm-1": 316, "symmetry": "B1", "area_percent_of_strongest": 16, "kinetic_energy_and_motion": "S 84%, In 16%; stretches In–S"}, {"frequency_cm-1": 317, "symmetry": "A2", "area_percent_of_strongest": "<1", "kinetic_energy_and_motion": "S 85%; stretches In–S"}, {"frequency_cm-1": 349, "symmetry": "A1", "area_percent_of_strongest": 100, "kinetic_energy_and_motion": "S 81%, In 19%; stretches In–S"}, {"frequency_cm-1": 369, "symmetry": "B2", "area_percent_of_strongest": 6, "kinetic_energy_and_motion": "S 77%, In 23%; stretches In–S"}], "optical_modes_by_where_symmetry_allows_them": {"Raman": "9A2", "Raman and infrared": "17A1 + 8B1 + 17B2"}, "mean_electronic_permittivity": 5.48}, "ground_state": {"method": "r²SCAN", "program": "dft", "energy_above_hull_meV_per_atom": 14, "magnetic_order": "none"}, "notes_on_the_results": {"notes": ["Its lines under 50 cm⁻¹ aren't counted among the strongest, in the shares or in the efficiencies. They lie close to the laser's own line, and their areas go nearly as the inverse square of an unsure frequency. As calculated, and in percent of the strongest line above 50 cm⁻¹, the area is 95 at 15 cm⁻¹.", "The line at 279 cm⁻¹ is 76% as strong as the strongest, so the calculation's error could make them change places.", "In the vibration at 349 cm⁻¹, with the largest move of an atom taken as 0.1 Å, the first-order changes of length include −0.01 to +0.13 Å for In–S (2.40 to 2.86 Å long, and changing most at 2.40).", "For the three strongest lines above 50 cm⁻¹, the sites with at least 15% of the kinetic energy are: S5 (79%) and In (19%) in the A1 line at 349 cm⁻¹; S1 (61%) in the A1 line at 279 cm⁻¹; Sr1 (42%) and In (36%) in the B1 line at 75 cm⁻¹. An element's sites are numbered in the structure's order.", "With a least direct gap of only 2.30 eV in r²SCAN, the Raman strengths are rough, and in our test a gap of 1.2 eV gave ZnO the wrong strongest line. They grow fast as a gap narrows, so any error in the gap shows in them, and a laser of 2.33 eV that is near the real gap, or above it, gives other strengths, by resonance.", "The lowest frequency is too near zero to tell whether the crystal would distort, since for such a vibration a real one under 20 cm⁻¹ can't be told from an imaginary one."]}, "run_times": {"this_property": ["r²SCAN DFPT Γ-point phonons, permittivity and Born charges with their ground state (18 atoms, 40 k-points, further k-points of its own for the field's response): 72 s on 16 vCPUs (AMD EPYC).", "r²SCAN DFPT Γ-point phonons with their ground state (18 atoms, 144 k-points): 4.6 min on 16 vCPUs (Intel Xeon).", "r²SCAN DFPT Raman tensors and χ⁽²⁾ with their ground state (18 atoms, 24 k-points, 162-point k-mesh for the density and further k-points of its own for the field's response): 7.9 min on 16 vCPUs (Intel Xeon).", "Together these used 3.6 vCPU-hours."]}}